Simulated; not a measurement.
{"formula": "Ba8Sr2Ga", "space_group": "C2/m", "property": "Bader charges", "method": {"name": "r²SCAN, with Bader's analysis of the density", "program": "our DFT code", "known_error": "In our tests on over 100 crystals, our DFT code's and VASP's mean charges of an element differed by 0.01 e in the median, and by about 0.3 e at most, in perchlorates, where our DFT code's match a calculation with all the electrons."}, "notes": ["Sites are numbered by element in the order of the structure's list, and are given only where an element's atoms differ by 0.05 e or more.", "A Bader charge is not an oxidation state: in a salt it's usually smaller, and in an alloy it also counts how the atoms share the space.", "Our own script averages the atoms' charges, and gives any maximum of the density on a bond between two like atoms of a non-metal or metalloid to those atoms."], "caution": "Some of these results are doubtful; see the notes after them.", "structure": {"cell": {"a": 23.022, "b": 6.43, "c": 8.635, "beta": 94.74}, "sites": [["Ba", "4i", 0.0877, 0, 0.3561], ["Ba", "4i", 0.1293, 0, 0.858], ["Ba", "4i", 0.3138, 0, 0.8704], ["Ba", "4i", 0.4814, 0, 0.2156], ["Sr", "4i", 0.2878, 0, 0.375], ["Ga", "2a", 0, 0, 0]], "relaxed_in": "r²SCAN", "starting_structure": "a calculated one from the Alexandria database"}, "values": {"mean_charges_e": null}, "ground_state": {"method": "r²SCAN", "program": "our DFT code", "energy_above_hull_meV_per_atom": 55, "magnetic_order": "antiferromagnetic"}, "notes_on_the_results": {"notes": ["A run for this analysis departs from the ground state's: a moment differs by 0.49 μB. So one of the two isn't converged, or they are in different states. For that reason its figures, which follow, don't count as the crystal's values.", "Bader charges, in e, as each element's mean: Ba +0.34, Sr −0.17 and Ga −2.35.", "Where an element's atoms differ, their charges by site are: Ba1 +0.53, Ba2 +0.30, Ba3 −0.06 and Ba4 +0.57.", "The atoms' regions have mean volumes, in Å³, of: Ba 55.6, Sr 64.0 and Ga 64.1.", "The remaining notes are on the crystal's structure and ground state.", "DFT often gives a metal weak moments that the real one lacks, so this one's may not be real.", "In its magnetic order, a distortion strains the crystal by up to 0.3% and shifts atoms by up to 0.07 Å, which is averaged out in the structure that is given."]}, "run_times": {"this_property": ["Our DFT code, r²SCAN single point with Bader charges, 2 runs (22 atoms, 96 k-points, spin-polarised): 26 to 44 min each on 32 vCPUs."]}}